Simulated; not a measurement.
{"series": "one dangling bond's passivants (at H105, a dangling bond on Ge, backed by two Ge and one O) in a stack of HfO₂ on Ge(001), by the passivant", "what_changes": "the passivant", "about": "These values are gathered from the members' own records, and the series may have further members that aren't given here. A pair of members is compared in the methods that have both. The methods disagree on it if two put it in opposite orders, each by more than any stated margin, and it's otherwise too close to tell if one is within that margin. Signs are counted likewise. A percentage is null where the mean size is within the margin. Agreement between methods doesn't show that they're right.", "quantities": [{"quantity": "the energy that passivation takes up, in eV, with atoms exchanged with their elements and the Fermi level at mid-gap in Ge", "methods_and_checks": ["Plane-wave PAW DFT, with waves that fade out about a cutoff of 510 eV and end at 561, the one k-point (¼, ¼, ¼) and 0.01 eV of Gaussian smearing. The meta-GGA r²SCAN and the screened hybrid HSE06 each relaxed all the atoms, at a fixed lattice. The learned potential PET-MAD proposed the forms. Each defect is in its lowest held charge, and a group such as OH is whole unless a note says otherwise. A layer's band edges are calculated apart, in the same functional on a k-mesh, and lined up by the potential at its inner atoms. They are the bulk material's, and lack a thin layer's confinement, though a monolayer's are those of the lone sheet. A crystal's have r²SCAN's shift from spin–orbit coupling, which nothing else has, and a glass's lie in the tails of its bands. Against 10 measured activation energies of H₂'s reaction with dangling bonds and of the H's loss, with zero-point terms, HSE06 was 0.35 eV off on average (16% of their size). That missed our marks, but beat predicting no change between like cases. The others' mean misses were: HISS 0.36 eV (17%), r²SCAN 0.39 eV (18%). At the Si and Ge of a channel, its barriers counted from H₂ in the gas were on average 0.33 eV too low (21%), and its energies to free an H atom 0.48 eV too high (18%). Some of the measured barriers count from H₂ dissolved in the oxide, which could move that first error by 0.1 eV (6%) either way. Those are all in Si, SiGe, SiC or SiO₂, and no other material's, passivant's or step's energy was checked. r²SCAN's anharmonic X–H stretches were on average 2.6% from 12 measured ones, some of them on free surfaces. That failed our check, as it did no better between like cases than predicting no change. Against 10 measured levels of dangling bonds at Si and SiC under SiO₂, HSE06 was 0.58 eV off on average (28% of the gap). That failed our check, as it did no better between like cases than predicting no change. On Si its +1/0 levels were on average 0.31 eV too low (28%), and its 0/−1 levels 0.13 eV too high (12%). On SiC those of a C adatom over a second-layer C, which may not be the measured centre, were 2.01 eV too high (62%). Against 46 measured levels of main-group defects in bulk crystals, placed in the middle of such stacks' channels, HSE06 gave a value for 43, and was 0.13 eV off on average (7% of the gap). That missed our marks, but beat predicting no change between like cases. Against 24 measured levels of transition metals placed likewise, HSE06 was 0.18 eV off on average (13% of the gap). That passed our check. Against 9 measured levels in insulators, which are less surely assigned, HSE06 gave a value for 7, and was 0.54 eV off on average (8% of the insulator's calculated gap), mostly too low. That missed our marks, but beat predicting no change between like cases. Against 36 measured valence offsets at insulators, HSE06 was 0.73 eV off on average (36% of their size), mostly too low. That missed our marks, but beat predicting no change between like cases. HSE06's isotropic hyperfine couplings were a median of 22% from 9 measured ones. That missed our marks, but beat predicting no change between like cases. For HfO₂ on Ge(001), the HSE06 barrier for holes from Ge into amorphous HfO₂, as a mean over its interfaces, is 0.86 eV (32%) under the median of 6 laboratories' measurements, which span 0.6 eV. For HfO₂ on Ge(001), the HSE06 barrier for electrons from Ge into amorphous HfO₂, as a mean over its interfaces, is 1.05 eV (53%) over the median of 3 laboratories' measurements. "], "members": [{"member": "B in place of the Ge", "note": "At mid-gap HSE06 has the charge −1 when bare, and 0 with the passivant. With the passivant: In HSE06's charge −2 the defect's rebonding has left Ge6 short of a bond, about 4 Å away and 0.7 Å into the Ge from interface 2, the lower (001) face of Ge under HfO₂. A carrier on such an atom counts as staying at the defect, but the place given and the model of the images don't follow it there. ", "HSE06": 0.15, "HISS": 0.06, "r²SCAN": 0.22}, {"member": "Cl", "note": "At mid-gap HSE06 has the charge −1 when bare, and 0 with the passivant. The stack was built round an H atom at this site, so a larger passivant may have less room than one that was there as the insulator grew.", "HSE06": -0.59, "HISS": -0.9, "r²SCAN": -0.81}, {"member": "F", "note": "At mid-gap HSE06 has the charge −1 when bare, and 0 with the passivant. The stack was built round an H atom at this site, so a larger passivant may have less room than one that was there as the insulator grew.", "HSE06": -3.26, "HISS": -3.64, "r²SCAN": -3.38}, {"member": "H", "note": "At mid-gap HSE06 has the charge −1 when bare, and 0 with the passivant.", "HSE06": -0.46, "HISS": -0.71, "r²SCAN": -0.43}, {"member": "OH", "note": "At mid-gap HSE06 has the charge −1 when bare, and 0 with the passivant. The stack was built round an H atom at this site, so a larger passivant may have less room than one that was there as the insulator grew. In HSE06 the passivant isn't only a cap, as it also bonds to other atoms: in charge 0, Hf185. Such a charge's energies aren't those of one bond. ", "HSE06": -3.24, "HISS": -3.67, "r²SCAN": -3.32}, {"member": "P in place of the Ge", "note": "At mid-gap HSE06 has the charge −1 when bare, and 0 with the passivant. With the passivant: In HSE06's charge −2 the stack has rebonded well beyond the defect, and an atom over 5 Å away has moved by over 1 Å. Its energy and levels include that rearrangement.", "HSE06": -0.05, "HISS": -0.2, "r²SCAN": 0.04}, {"member": "SH", "note": "At mid-gap HSE06 has the charge −1 when bare, and 0 with the passivant. The stack was built round an H atom at this site, so a larger passivant may have less room than one that was there as the insulator grew. In HSE06 the passivant isn't only a cap, as it also bonds to other atoms: in charge +2, O168. Such a charge's energies aren't those of one bond. With the passivant: In r²SCAN charge 0 lies 0.96 eV lower, by its relaxation alone, once the defect has moved to a site nearby, which isn't counted here. With the passivant: In charge +1 and 0 the atoms ended in different forms in HSE06 and r²SCAN, so part of their difference is one of structure.", "HSE06": 0.19, "HISS": -0.16, "r²SCAN": 0.17}, {"member": "Sb in place of the Ge", "note": "At mid-gap HSE06 has the charge −1 when bare, and 0 with the passivant. With the passivant: In charge −2 the atoms ended in different forms in HSE06 and r²SCAN, so part of their difference is one of structure. With the passivant: In HSE06's charge −2 the stack has rebonded well beyond the defect, and an atom over 5 Å away has moved by over 1 Å. Its energy and levels include that rearrangement.", "HSE06": -0.44, "HISS": -0.67, "r²SCAN": -0.42}], "agreement": {"margin": 0.05, "all methods": {"on_each_member's_sign": {"agree": 6, "disagree": 1, "too_close_to_tell": 1}, "on_each_pair's_order": {"agree": 24, "disagree": 0, "too_close_to_tell": 4}}, "HISS against HSE06": {"on_each_member's_sign": {"agree": 6, "disagree": 1, "too_close_to_tell": 1}, "on_each_pair's_order": {"agree": 24, "disagree": 0, "too_close_to_tell": 4}, "mean_difference": -0.274, "mean_absolute_difference_as_percent_of_the_mean_size": 26.1, "mean_absolute_difference_in_changes_between_members_as_percent_of_their_mean_size": 9.2}, "r²SCAN against HSE06": {"on_each_member's_sign": {"agree": 7, "disagree": 0, "too_close_to_tell": 1}, "on_each_pair's_order": {"agree": 25, "disagree": 0, "too_close_to_tell": 3}, "mean_difference": -0.0287, "mean_absolute_difference_as_percent_of_the_mean_size": 7.8, "mean_absolute_difference_in_changes_between_members_as_percent_of_their_mean_size": 8.2}}}, {"quantity": "the level 0/−1 with the passivant, in eV over the valence edge of Ge", "methods_and_checks": ["Plane-wave PAW DFT, with waves that fade out about a cutoff of 510 eV and end at 561, the one k-point (¼, ¼, ¼) and 0.01 eV of Gaussian smearing. The meta-GGA r²SCAN and the screened hybrid HSE06 each relaxed all the atoms, at a fixed lattice. The learned potential PET-MAD proposed the forms. Each defect is in its lowest held charge, and a group such as OH is whole unless a note says otherwise. A layer's band edges are calculated apart, in the same functional on a k-mesh, and lined up by the potential at its inner atoms. They are the bulk material's, and lack a thin layer's confinement, though a monolayer's are those of the lone sheet. A crystal's have r²SCAN's shift from spin–orbit coupling, which nothing else has, and a glass's lie in the tails of its bands. Against 10 measured activation energies of H₂'s reaction with dangling bonds and of the H's loss, with zero-point terms, HSE06 was 0.35 eV off on average (16% of their size). That missed our marks, but beat predicting no change between like cases. The others' mean misses were: HISS 0.36 eV (17%), r²SCAN 0.39 eV (18%). At the Si and Ge of a channel, its barriers counted from H₂ in the gas were on average 0.33 eV too low (21%), and its energies to free an H atom 0.48 eV too high (18%). Some of the measured barriers count from H₂ dissolved in the oxide, which could move that first error by 0.1 eV (6%) either way. Those are all in Si, SiGe, SiC or SiO₂, and no other material's, passivant's or step's energy was checked. r²SCAN's anharmonic X–H stretches were on average 2.6% from 12 measured ones, some of them on free surfaces. That failed our check, as it did no better between like cases than predicting no change. Against 10 measured levels of dangling bonds at Si and SiC under SiO₂, HSE06 was 0.58 eV off on average (28% of the gap). That failed our check, as it did no better between like cases than predicting no change. On Si its +1/0 levels were on average 0.31 eV too low (28%), and its 0/−1 levels 0.13 eV too high (12%). On SiC those of a C adatom over a second-layer C, which may not be the measured centre, were 2.01 eV too high (62%). Against 46 measured levels of main-group defects in bulk crystals, placed in the middle of such stacks' channels, HSE06 gave a value for 43, and was 0.13 eV off on average (7% of the gap). That missed our marks, but beat predicting no change between like cases. Against 24 measured levels of transition metals placed likewise, HSE06 was 0.18 eV off on average (13% of the gap). That passed our check. Against 9 measured levels in insulators, which are less surely assigned, HSE06 gave a value for 7, and was 0.54 eV off on average (8% of the insulator's calculated gap), mostly too low. That missed our marks, but beat predicting no change between like cases. Against 36 measured valence offsets at insulators, HSE06 was 0.73 eV off on average (36% of their size), mostly too low. That missed our marks, but beat predicting no change between like cases. HSE06's isotropic hyperfine couplings were a median of 22% from 9 measured ones. That missed our marks, but beat predicting no change between like cases. For HfO₂ on Ge(001), the HSE06 barrier for holes from Ge into amorphous HfO₂, as a mean over its interfaces, is 0.86 eV (32%) under the median of 6 laboratories' measurements, which span 0.6 eV. For HfO₂ on Ge(001), the HSE06 barrier for electrons from Ge into amorphous HfO₂, as a mean over its interfaces, is 1.05 eV (53%) over the median of 3 laboratories' measurements. "], "members": [{"member": "B in place of the Ge", "note": "In HSE06 these two charges are never the lowest together. With the passivant: In HSE06's charge −2 the defect's rebonding has left Ge6 short of a bond, about 4 Å away and 0.7 Å into the Ge from interface 2, the lower (001) face of Ge under HfO₂. A carrier on such an atom counts as staying at the defect, but the place given and the model of the images don't follow it there. ", "HSE06": 0.63, "HISS": 0.87, "TASK": 0.44, "r²SCAN": 0.34}, {"member": "P in place of the Ge", "note": "In HSE06 these two charges are never the lowest together. With the passivant: In HSE06's charge −2 the stack has rebonded well beyond the defect, and an atom over 5 Å away has moved by over 1 Å. Its energy and levels include that rearrangement.", "HSE06": 1.06, "HISS": 1.21, "TASK": 0.94, "r²SCAN": 0.72}, {"member": "Sb in place of the Ge", "note": "With the passivant: In charge −2 the atoms ended in different forms in HSE06 and r²SCAN, so part of their difference is one of structure. With the passivant: In HSE06's charge −2 the stack has rebonded well beyond the defect, and an atom over 5 Å away has moved by over 1 Å. Its energy and levels include that rearrangement.", "HSE06": 0.82, "HISS": 0.99, "TASK": 0.65, "r²SCAN": 0.59}], "agreement": {"margin": 0.05, "HISS against HSE06": {"on_each_member's_sign": {"agree": 3, "disagree": 0}, "on_each_pair's_order": {"agree": 3, "disagree": 0}, "mean_difference": 0.187, "mean_absolute_difference_as_percent_of_the_mean_size": 22.3, "mean_absolute_difference_in_changes_between_members_as_percent_of_their_mean_size": 20.9}, "TASK against HSE06": {"on_each_member's_sign": {"agree": 3, "disagree": 0}, "on_each_pair's_order": {"agree": 3, "disagree": 0}, "mean_difference": -0.16, "mean_absolute_difference_as_percent_of_the_mean_size": 19.1, "mean_absolute_difference_in_changes_between_members_as_percent_of_their_mean_size": 16.3}, "r²SCAN against HSE06": {"on_each_member's_sign": {"agree": 3, "disagree": 0}, "on_each_pair's_order": {"agree": 3, "disagree": 0}, "mean_difference": -0.287, "mean_absolute_difference_as_percent_of_the_mean_size": 34.3, "mean_absolute_difference_in_changes_between_members_as_percent_of_their_mean_size": 25.6}}}, {"quantity": "the level 0/−2 with the passivant, in eV over the valence edge of Ge", "methods_and_checks": ["Plane-wave PAW DFT, with waves that fade out about a cutoff of 510 eV and end at 561, the one k-point (¼, ¼, ¼) and 0.01 eV of Gaussian smearing. The meta-GGA r²SCAN and the screened hybrid HSE06 each relaxed all the atoms, at a fixed lattice. The learned potential PET-MAD proposed the forms. Each defect is in its lowest held charge, and a group such as OH is whole unless a note says otherwise. A layer's band edges are calculated apart, in the same functional on a k-mesh, and lined up by the potential at its inner atoms. They are the bulk material's, and lack a thin layer's confinement, though a monolayer's are those of the lone sheet. A crystal's have r²SCAN's shift from spin–orbit coupling, which nothing else has, and a glass's lie in the tails of its bands. Against 10 measured activation energies of H₂'s reaction with dangling bonds and of the H's loss, with zero-point terms, HSE06 was 0.35 eV off on average (16% of their size). That missed our marks, but beat predicting no change between like cases. The others' mean misses were: HISS 0.36 eV (17%), r²SCAN 0.39 eV (18%). At the Si and Ge of a channel, its barriers counted from H₂ in the gas were on average 0.33 eV too low (21%), and its energies to free an H atom 0.48 eV too high (18%). Some of the measured barriers count from H₂ dissolved in the oxide, which could move that first error by 0.1 eV (6%) either way. Those are all in Si, SiGe, SiC or SiO₂, and no other material's, passivant's or step's energy was checked. r²SCAN's anharmonic X–H stretches were on average 2.6% from 12 measured ones, some of them on free surfaces. That failed our check, as it did no better between like cases than predicting no change. Against 10 measured levels of dangling bonds at Si and SiC under SiO₂, HSE06 was 0.58 eV off on average (28% of the gap). That failed our check, as it did no better between like cases than predicting no change. On Si its +1/0 levels were on average 0.31 eV too low (28%), and its 0/−1 levels 0.13 eV too high (12%). On SiC those of a C adatom over a second-layer C, which may not be the measured centre, were 2.01 eV too high (62%). Against 46 measured levels of main-group defects in bulk crystals, placed in the middle of such stacks' channels, HSE06 gave a value for 43, and was 0.13 eV off on average (7% of the gap). That missed our marks, but beat predicting no change between like cases. Against 24 measured levels of transition metals placed likewise, HSE06 was 0.18 eV off on average (13% of the gap). That passed our check. Against 9 measured levels in insulators, which are less surely assigned, HSE06 gave a value for 7, and was 0.54 eV off on average (8% of the insulator's calculated gap), mostly too low. That missed our marks, but beat predicting no change between like cases. Against 36 measured valence offsets at insulators, HSE06 was 0.73 eV off on average (36% of their size), mostly too low. That missed our marks, but beat predicting no change between like cases. HSE06's isotropic hyperfine couplings were a median of 22% from 9 measured ones. That missed our marks, but beat predicting no change between like cases. For HfO₂ on Ge(001), the HSE06 barrier for holes from Ge into amorphous HfO₂, as a mean over its interfaces, is 0.86 eV (32%) under the median of 6 laboratories' measurements, which span 0.6 eV. For HfO₂ on Ge(001), the HSE06 barrier for electrons from Ge into amorphous HfO₂, as a mean over its interfaces, is 1.05 eV (53%) over the median of 3 laboratories' measurements. "], "members": [{"member": "B in place of the Ge", "note": "With the passivant: In HSE06's charge −2 the defect's rebonding has left Ge6 short of a bond, about 4 Å away and 0.7 Å into the Ge from interface 2, the lower (001) face of Ge under HfO₂. A carrier on such an atom counts as staying at the defect, but the place given and the model of the images don't follow it there. ", "HISS": 0.66, "TASK": 0.3, "r²SCAN": 0.19}, {"member": "P in place of the Ge", "note": "With the passivant: In HSE06's charge −2 the stack has rebonded well beyond the defect, and an atom over 5 Å away has moved by over 1 Å. Its energy and levels include that rearrangement."}]}, {"quantity": "the level −1/−2 with the passivant, in eV over the valence edge of Ge", "methods_and_checks": ["Plane-wave PAW DFT, with waves that fade out about a cutoff of 510 eV and end at 561, the one k-point (¼, ¼, ¼) and 0.01 eV of Gaussian smearing. The meta-GGA r²SCAN and the screened hybrid HSE06 each relaxed all the atoms, at a fixed lattice. The learned potential PET-MAD proposed the forms. Each defect is in its lowest held charge, and a group such as OH is whole unless a note says otherwise. A layer's band edges are calculated apart, in the same functional on a k-mesh, and lined up by the potential at its inner atoms. They are the bulk material's, and lack a thin layer's confinement, though a monolayer's are those of the lone sheet. A crystal's have r²SCAN's shift from spin–orbit coupling, which nothing else has, and a glass's lie in the tails of its bands. Against 10 measured activation energies of H₂'s reaction with dangling bonds and of the H's loss, with zero-point terms, HSE06 was 0.35 eV off on average (16% of their size). That missed our marks, but beat predicting no change between like cases. The others' mean misses were: HISS 0.36 eV (17%), r²SCAN 0.39 eV (18%). At the Si and Ge of a channel, its barriers counted from H₂ in the gas were on average 0.33 eV too low (21%), and its energies to free an H atom 0.48 eV too high (18%). Some of the measured barriers count from H₂ dissolved in the oxide, which could move that first error by 0.1 eV (6%) either way. Those are all in Si, SiGe, SiC or SiO₂, and no other material's, passivant's or step's energy was checked. r²SCAN's anharmonic X–H stretches were on average 2.6% from 12 measured ones, some of them on free surfaces. That failed our check, as it did no better between like cases than predicting no change. Against 10 measured levels of dangling bonds at Si and SiC under SiO₂, HSE06 was 0.58 eV off on average (28% of the gap). That failed our check, as it did no better between like cases than predicting no change. On Si its +1/0 levels were on average 0.31 eV too low (28%), and its 0/−1 levels 0.13 eV too high (12%). On SiC those of a C adatom over a second-layer C, which may not be the measured centre, were 2.01 eV too high (62%). Against 46 measured levels of main-group defects in bulk crystals, placed in the middle of such stacks' channels, HSE06 gave a value for 43, and was 0.13 eV off on average (7% of the gap). That missed our marks, but beat predicting no change between like cases. Against 24 measured levels of transition metals placed likewise, HSE06 was 0.18 eV off on average (13% of the gap). That passed our check. Against 9 measured levels in insulators, which are less surely assigned, HSE06 gave a value for 7, and was 0.54 eV off on average (8% of the insulator's calculated gap), mostly too low. That missed our marks, but beat predicting no change between like cases. Against 36 measured valence offsets at insulators, HSE06 was 0.73 eV off on average (36% of their size), mostly too low. That missed our marks, but beat predicting no change between like cases. HSE06's isotropic hyperfine couplings were a median of 22% from 9 measured ones. That missed our marks, but beat predicting no change between like cases. For HfO₂ on Ge(001), the HSE06 barrier for holes from Ge into amorphous HfO₂, as a mean over its interfaces, is 0.86 eV (32%) under the median of 6 laboratories' measurements, which span 0.6 eV. For HfO₂ on Ge(001), the HSE06 barrier for electrons from Ge into amorphous HfO₂, as a mean over its interfaces, is 1.05 eV (53%) over the median of 3 laboratories' measurements. "], "members": [{"member": "B in place of the Ge", "note": "In HSE06 these two charges are never the lowest together. With the passivant: In HSE06's charge −2 the defect's rebonding has left Ge6 short of a bond, about 4 Å away and 0.7 Å into the Ge from interface 2, the lower (001) face of Ge under HfO₂. A carrier on such an atom counts as staying at the defect, but the place given and the model of the images don't follow it there. ", "HSE06": 0.19, "HISS": 0.45, "TASK": 0.17, "r²SCAN": 0.05}, {"member": "P in place of the Ge", "note": "In HSE06 these two charges are never the lowest together. With the passivant: In HSE06's charge −2 the stack has rebonded well beyond the defect, and an atom over 5 Å away has moved by over 1 Å. Its energy and levels include that rearrangement.", "TASK": 0.09}, {"member": "Sb in place of the Ge", "note": "With the passivant: In charge −2 the atoms ended in different forms in HSE06 and r²SCAN, so part of their difference is one of structure. With the passivant: In HSE06's charge −2 the stack has rebonded well beyond the defect, and an atom over 5 Å away has moved by over 1 Å. Its energy and levels include that rearrangement."}]}, {"quantity": "the binding energy against the free atoms or radicals, in eV, with the Fermi level at mid-gap in Ge", "methods_and_checks": ["Plane-wave PAW DFT, with waves that fade out about a cutoff of 510 eV and end at 561, the one k-point (¼, ¼, ¼) and 0.01 eV of Gaussian smearing. The meta-GGA r²SCAN and the screened hybrid HSE06 each relaxed all the atoms, at a fixed lattice. The learned potential PET-MAD proposed the forms. Each defect is in its lowest held charge, and a group such as OH is whole unless a note says otherwise. A layer's band edges are calculated apart, in the same functional on a k-mesh, and lined up by the potential at its inner atoms. They are the bulk material's, and lack a thin layer's confinement, though a monolayer's are those of the lone sheet. A crystal's have r²SCAN's shift from spin–orbit coupling, which nothing else has, and a glass's lie in the tails of its bands. Against 10 measured activation energies of H₂'s reaction with dangling bonds and of the H's loss, with zero-point terms, HSE06 was 0.35 eV off on average (16% of their size). That missed our marks, but beat predicting no change between like cases. The others' mean misses were: HISS 0.36 eV (17%), r²SCAN 0.39 eV (18%). At the Si and Ge of a channel, its barriers counted from H₂ in the gas were on average 0.33 eV too low (21%), and its energies to free an H atom 0.48 eV too high (18%). Some of the measured barriers count from H₂ dissolved in the oxide, which could move that first error by 0.1 eV (6%) either way. Those are all in Si, SiGe, SiC or SiO₂, and no other material's, passivant's or step's energy was checked. r²SCAN's anharmonic X–H stretches were on average 2.6% from 12 measured ones, some of them on free surfaces. That failed our check, as it did no better between like cases than predicting no change. Against 10 measured levels of dangling bonds at Si and SiC under SiO₂, HSE06 was 0.58 eV off on average (28% of the gap). That failed our check, as it did no better between like cases than predicting no change. On Si its +1/0 levels were on average 0.31 eV too low (28%), and its 0/−1 levels 0.13 eV too high (12%). On SiC those of a C adatom over a second-layer C, which may not be the measured centre, were 2.01 eV too high (62%). Against 46 measured levels of main-group defects in bulk crystals, placed in the middle of such stacks' channels, HSE06 gave a value for 43, and was 0.13 eV off on average (7% of the gap). That missed our marks, but beat predicting no change between like cases. Against 24 measured levels of transition metals placed likewise, HSE06 was 0.18 eV off on average (13% of the gap). That passed our check. Against 9 measured levels in insulators, which are less surely assigned, HSE06 gave a value for 7, and was 0.54 eV off on average (8% of the insulator's calculated gap), mostly too low. That missed our marks, but beat predicting no change between like cases. Against 36 measured valence offsets at insulators, HSE06 was 0.73 eV off on average (36% of their size), mostly too low. That missed our marks, but beat predicting no change between like cases. HSE06's isotropic hyperfine couplings were a median of 22% from 9 measured ones. That missed our marks, but beat predicting no change between like cases. For HfO₂ on Ge(001), the HSE06 barrier for holes from Ge into amorphous HfO₂, as a mean over its interfaces, is 0.86 eV (32%) under the median of 6 laboratories' measurements, which span 0.6 eV. For HfO₂ on Ge(001), the HSE06 barrier for electrons from Ge into amorphous HfO₂, as a mean over its interfaces, is 1.05 eV (53%) over the median of 3 laboratories' measurements. "], "members": [{"member": "Cl", "note": "At mid-gap HSE06 has the charge −1 when bare, and 0 with the passivant. The stack was built round an H atom at this site, so a larger passivant may have less room than one that was there as the insulator grew.", "HSE06": 1.9, "HISS": 2.11, "r²SCAN": 2.11}, {"member": "F", "note": "At mid-gap HSE06 has the charge −1 when bare, and 0 with the passivant. The stack was built round an H atom at this site, so a larger passivant may have less room than one that was there as the insulator grew.", "HSE06": 4.04, "HISS": 4.29, "r²SCAN": 4.24}, {"member": "H", "note": "At mid-gap HSE06 has the charge −1 when bare, and 0 with the passivant.", "HSE06": 2.72, "HISS": 2.97, "r²SCAN": 2.76}, {"member": "OH", "note": "At mid-gap HSE06 has the charge −1 when bare, and 0 with the passivant. The stack was built round an H atom at this site, so a larger passivant may have less room than one that was there as the insulator grew. In HSE06 the passivant isn't only a cap, as it also bonds to other atoms: in charge 0, Hf185. Such a charge's energies aren't those of one bond. ", "HSE06": 3.63, "HISS": 3.9, "r²SCAN": 3.77}, {"member": "SH", "note": "At mid-gap HSE06 has the charge −1 when bare, and 0 with the passivant. The stack was built round an H atom at this site, so a larger passivant may have less room than one that was there as the insulator grew. In HSE06 the passivant isn't only a cap, as it also bonds to other atoms: in charge +2, O168. Such a charge's energies aren't those of one bond. With the passivant: In r²SCAN charge 0 lies 0.96 eV lower, by its relaxation alone, once the defect has moved to a site nearby, which isn't counted here. With the passivant: In charge +1 and 0 the atoms ended in different forms in HSE06 and r²SCAN, so part of their difference is one of structure.", "HSE06": 1.15, "HISS": 1.39, "r²SCAN": 1.27}], "agreement": {"margin": 0.05, "all methods": {"on_each_member's_sign": {"agree": 5, "disagree": 0}, "on_each_pair's_order": {"agree": 10, "disagree": 0}}, "HISS against HSE06": {"on_each_member's_sign": {"agree": 5, "disagree": 0}, "on_each_pair's_order": {"agree": 10, "disagree": 0}, "mean_difference": 0.244, "mean_absolute_difference_as_percent_of_the_mean_size": 9.1, "mean_absolute_difference_in_changes_between_members_as_percent_of_their_mean_size": 1.7}, "r²SCAN against HSE06": {"on_each_member's_sign": {"agree": 5, "disagree": 0}, "on_each_pair's_order": {"agree": 10, "disagree": 0}, "mean_difference": 0.142, "mean_absolute_difference_as_percent_of_the_mean_size": 5.3, "mean_absolute_difference_in_changes_between_members_as_percent_of_their_mean_size": 5.6}}}]}